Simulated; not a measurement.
{"formula": "Pr2(HPO3)3·H2O", "space_group": "P2_1/c", "property": "band gap", "method": {"name": "HSE06, without phonons or spin–orbit coupling", "program": "our DFT code"}, "notes": ["Real 4f levels can lie within the gap, and absorb light below it.", "Coordinates of k are in the reciprocal axes of the conventional cell.", "The remaining notes are on the crystal's structure and ground state.", "Pr is calculated as trivalent, with its 4f electrons held in the core, so their moment and levels are left out. Its PAW file is pslibrary's, regenerated with an added f projector that was set by agreement with VASP.", "Pr's filled 4f level can really lie above the anions' bands, and narrow the gap greatly. Pr₂O₃'s measured optical gap is 3.9 eV (quoted by Boust et al., arXiv:2110.00400), while in our test HSE06 gave 5.3 with Pr's 4f shell frozen."], "values": {"band_gap_eV": 7.43, "gap_type": "indirect, but nearly direct", "valence_top_at": "zone-boundary point k = (0.5, 0.5, 0)", "conduction_bottom_at": "zone-boundary point k = (0.5, 0, 0)", "least_direct_gap_eV": 7.45, "least_direct_gap_at": "zone-boundary point k = (0.5, 0, 0)"}, "structure": {"cell": {"a": 9.631, "b": 8.043, "c": 13.609, "beta": 113.49}, "sites": [["Pr", "4e", 0.0903, 0.2131, 0.462], ["Pr", "4e", 0.317, 0.079, 0.2676], ["H", "4e", 0.1439, 0.7453, 0.3336], ["H", "4e", 0.2788, 0.0714, 0.83], ["H", "4e", 0.3056, 0.7296, 0.5212], ["H", "4e", 0.3606, 0.0308, 0.7516], ["H", "4e", 0.4972, 0.1074, 0.0204], ["P", "4e", 0.0447, 0.6158, 0.3286], ["P", "4e", 0.2679, 0.6951, 0.1], ["P", "4e", 0.4446, 0.2488, 0.0542], ["O", "4e", 0.057, 0.1681, 0.1144], ["O", "4e", 0.061, 0.0883, 0.2897], ["O", "4e", 0.14, 0.0362, 0.8796], ["O", "4e", 0.1444, 0.564, 0.0445], ["O", "4e", 0.1925, 0.6719, 0.6434], ["O", "4e", 0.3361, 0.1894, 0.1053], ["O", "4e", 0.3451, 0.1167, 0.7974], ["O", "4e", 0.3431, 0.1556, 0.453], ["O", "4e", 0.4115, 0.6181, 0.1809], ["O", "4e", 0.4179, 0.66, 0.8707]], "relaxed_in": "r²SCAN", "starting_structure": "a calculated one from the Materials Project"}, "ground_state": {"method": "r²SCAN", "program": "our DFT code", "energy_above_hull_meV_per_atom": 29, "band_gap_eV": 6.24, "magnetic_order_without_4f_moments": "none"}, "notes_on_the_results": {"on_the_method": {"known_error": "In our tests on 19 crystals other than halides to which it gave over 6 eV, HSE06 missed the measured gap, mostly an edge of absorption, by 0.65 eV on average, and was usually too narrow."}}, "run_times": {"this_property": ["Our DFT code, HSE06 single point with band energies (80 atoms, 9 k-points, bands at 7 k-points): 11 min on 32 vCPUs (AMD EPYC)."]}}